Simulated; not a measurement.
{"formula": "YMnB4", "space_group": "Pbam", "property": "altermagnetism and spin splitting", "method": {"name": "r²SCAN", "program": "dft", "known_error": "Its classing of a given order agreed with a second analysis for all 137 antiferromagnets in our tests, so it is as sure as the calculated order and structure."}, "notes": ["The remaining notes are on the crystal's structure and ground state.", "r²SCAN can give a metal moments that are too large, or that the real one lacks, and can choose the wrong order."], "caution": "Some of these results are doubtful; see the notes after them.", "structure": {"cell": {"a": 5.943, "b": 11.518, "c": 3.406}, "sites": [["Y", "4g", 0.1269, 0.1508, 0], ["Mn", "4g", 0.1328, 0.4138, 0], ["B", "4h", 0.0234, 0.6909, 0.5], ["B", "4h", 0.1123, 0.5466, 0.5], ["B", "4h", 0.1375, 0.9678, 0.5], ["B", "4h", 0.2158, 0.815, 0.5]], "relaxed_in": "r²SCAN", "starting_structure": "a calculated one from the Materials Project"}, "values": {"is_altermagnet": false, "largest_spin_moment_within_a_sphere_μB": 2.22, "best_other_order_less_best_altermagnet_meV_per_magnetic_atom": -1.1}, "ground_state": {"method": "r²SCAN", "program": "dft", "energy_above_hull_meV_per_atom": 0, "magnetic_order": "antiferromagnetic"}, "notes_on_the_results": {"notes": ["In the calculated order, spins are parallel out to 4.25 Å, and opposed in 2/3 of the Mn–Mn pairs at 4.80 Å and in 2/3 at 5.89 Å. The real crystal's pattern can be another.", "It isn't an altermagnet, since a translation takes one spin's atoms to the other's, which makes the two spins' bands the same at every k-point. Of the orders that were searched, the best altermagnet lies within 4 meV per Mn of it, which is too close to rank. That compares the best order of each sort on the structure and k-points of the search's rougher runs, and so leaves out what each gains by relaxing."]}}